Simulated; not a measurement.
{"property": "how strain changes a hop's barrier", "host": "β-Ga2O3", "formula": "Ga2O3", "defect": "B on a site of Ga paired with a vacancy of Ga", "symbol": "B_Ga–v_Ga", "method": "Plane-wave PAW DFT, in a supercell of 170 sites with one k-point away from Γ, Gaussian smearing of 0.01 eV and no symmetry, at 0 K and without vibrations, dispersion or spin–orbit coupling. The starts are the lowest form and the highest saddle of the lowest path for long-range travel that a search with elastic bands had found in r²SCAN, without strain and with an older build. That path keeps the vacancy within 4.5 Å of the guest. r²SCAN relaxed the atoms to 0.005 eV/Å without strain, and to 0.01 at each strain of the series. The saddle, to twice those forces, came from a minimum-mode search that tested its curvature and order once but not its ends, and was mostly followed by relaxations across that mode and our own Newton steps along it. HSE06 and PBEsol each moved the atoms again, without strain. Each method has its own lattice and elastic constants, and its cutoff's middle is 570 eV in r²SCAN, 510 eV in HSE06 and 510 eV in PBEsol. Each relaxed cell was searched for lower electronic states. A strained one starts from the unstrained structure and magnetic order, so another form may come lower under strain. Dipoles come from the stress less the perfect supercell's, averaged over the defect's own symmetry. Charged formation energies have Kumagai and Oba's correction, with r²SCAN's static permittivity and its slope in the strain. Their dipoles take the band edge's own slope, in place of the program's estimated offset. A barrier is a plain difference of energies.", "known_error": "This kind missed its check against measurements. The main methods missed five measured migration volumes, all small, by 93% of their mean size on average. Only one was in a host with a gap, germanium, where r²SCAN has the right sign but over twice the size. No saddle's anisotropy was checked. A migration volume can depend on the supercell's size, mostly in oxides and Ge. In r²SCAN a larger supercell changed 13 of 77 migration volumes by over 10% and 0.5 Å³, with a median of 19% among those. Ten of them were among the 32 in oxides, and two among the five in Ge.", "definitions": "Strain and stress are positive in tension. The conventional cell's a lies along x and its b in the plane of x and y, and tensors are listed as xx, yy, zz, yz, xz and xy. The elastic dipole is minus the formation energy's slope in the strain, with the atoms' chemical potentials fixed. The relaxation volume is that energy's slope in the pressure, where 1 Å³ is 6.24 meV/GPa. It's the crystal's change of volume at a fixed number of sites. An atom's listed neighbours are only its nearest, and may leave out bonds that are over about a tenth longer. So these volumes and the series leave out the new site that a vacancy's atom may take elsewhere, which its formation volume and enthalpy would include. A charged defect's values depend on where its electrons go, and have the Fermi level tied to the valence band's top unless they name the conduction band. Where a strain splits either edge, dipoles and slopes take its mean. The barrier is the saddle's energy over the lowest form's, which needn't lie beside it, and leaves out the defect's formation. The migration dipole is the saddle's less the mean over the lowest form's orientations, and a positive migration volume means that pressure raises the barrier. Under biaxial strain the crystal is a film on the named plane with a free face, and under uniaxial stress a bar along the named direction with free sides, both by linear elasticity.", "notes": ["Another path's top lay within 0.15 eV of this saddle, and could come lower under strain.", "This charge needn't be the stable one at a given Fermi level.", "Without strain, one such path runs only along one line, or any equivalent one, and the search found none as low that spreads further."], "host_crystal": {"space_group": "C2/m", "a_b_c_Å": {"r²SCAN": [12.256, 3.04, 5.809], "HSE06": [12.279, 3.042, 5.808], "PBEsol": [12.279, 3.047, 5.81]}, "β_in_r²SCAN_degrees": 103.8, "volume_per_atom_Å3": {"r²SCAN": 10.51, "HSE06": 10.53, "PBEsol": 10.56}, "bulk_modulus_GPa": {"r²SCAN": 181, "HSE06": 181, "PBEsol": 168}, "elastic_constants_in_r²SCAN_GPa": {"C11": 243, "C12": 126, "C13": 138, "C15": -20, "C22": 355, "C23": 84, "C25": 13, "C33": 355, "C35": 9, "C44": 55, "C46": 19, "C55": 74, "C66": 99}, "band_gap_eV": {"r²SCAN": 3.02, "HSE06": 4.19, "PBEsol": 2.23}, "gap_under_pressure_meV_per_GPa": {"r²SCAN": 45.0, "HSE06": 46.3, "PBEsol": 45.6}}, "lowest_form": {"charge": -3, "net_spin_μB": 0, "structure_in_r²SCAN": {"point_group_within_0.1_Å": "1", "in_words": "One B has 3 O at 1.34 to 1.43 Å, and lies 0.57 Å from a site of Ga, which in the perfect crystal has 4 neighbours at a mean 1.84 Å. A site of Ga, which in the perfect crystal has 6 neighbours at a mean 2.00 Å, is empty, with 6 O at 2.21 to 2.29 Å from its middle. The host's other largest moves are O by 0.46 Å, O by 0.39 Å, O by 0.37 Å and O by 0.37 Å.", "nearest_atoms_Å": ["B 1.26 -0.76 0.52", "O 0.90 0.41 -0.04", "O 1.93 -0.80 1.76", "O 0.75 -1.99 0.00", "O -3.29 0.76 -1.38", "O -1.92 2.46 0.75", "O -1.94 -0.92 0.78", "O -1.13 -0.96 -2.00", "O -1.11 2.48 -2.02"]}, "Bader_charges_and_volumes_in_r²SCAN": "B +2.42 e and 1.5 Å³; the perfect host's Ga +1.99 e and 7.7 Å³; the perfect host's O -1.33 e and 12.4 Å³", "elastic_dipole_eV": {"r²SCAN": [4.4, -6.7, 5.9, -0.6, -5.1, -1.5], "HSE06": [5.3, -6.2, 7.5, -0.5, -5.5, -1.5], "PBEsol": [4.0, -6.4, 5.1, -0.6, -4.7, -1.4]}, "relaxation_volume_Å3": {"r²SCAN": 1.3, "HSE06": 2.2, "PBEsol": 1.1}, "relaxation_volume_with_the_Fermi_level_at_the_conduction_band_Å3": {"r²SCAN": -20.4, "HSE06": -20.1, "PBEsol": -20.8}}, "saddle": {"charge": -3, "net_spin_μB": 0, "structure_in_r²SCAN": {"point_group_within_0.1_Å": "1", "in_words": "One B lies between the sites, with 3 O at 1.34 to 1.43 Å. One Ga lies between the sites, with 3 O at 1.75 to 1.96 Å. A site of Ga, which in the perfect crystal has 4 neighbours at a mean 1.84 Å, is empty, with 4 O at 1.82 to 1.99 Å from its middle. A site of Ga, which in the perfect crystal has 6 neighbours at a mean 2.00 Å, is empty, with 2 O at 1.60 to 1.63 Å, 1 O at 1.88 Å and 3 O at 2.19 to 2.34 Å from its middle. A site of Ga, which in the perfect crystal has 4 neighbours at a mean 1.84 Å, is empty, with 4 O at 1.80 to 1.97 Å from its middle. The host's other largest moves are O by 0.43 Å and O by 0.38 Å.", "nearest_atoms_Å": ["B 0.42 0.16 -1.14", "Ga -0.48 -0.41 1.04", "O -0.21 1.32 -0.93", "O -0.19 -1.06 -0.77", "O 1.79 0.10 -1.54", "O 1.14 0.18 1.32", "O 1.10 -2.87 1.32", "O -1.35 -1.40 2.34", "O 1.17 3.11 1.32", "O -1.35 1.47 2.40", "O -2.07 0.07 -2.78", "O 0.10 -1.62 -3.41", "O 0.10 1.82 -3.48"]}, "Bader_charges_and_volumes_in_r²SCAN": "B +2.42 e and 1.5 Å³; Ga +1.97 e and 8.4 Å³", "elastic_dipole_eV": {"r²SCAN": [3.0, -6.4, 3.9, -1.8, -1.6, 2.6], "HSE06": [3.1, -5.4, 5.1, -1.8, -2.1, 2.5], "PBEsol": [2.7, -6.2, 3.4, -1.8, -1.8, 2.6]}, "relaxation_volume_Å3": {"r²SCAN": 0.4, "HSE06": 1.0, "PBEsol": 0.3}, "relaxation_volume_with_the_Fermi_level_at_the_conduction_band_Å3": {"r²SCAN": -21.2, "HSE06": -21.2, "PBEsol": -21.6}}, "hop": {"largest_moves_between_its_ends": "Ga by (-0.7, 1.4, -0.1) Å", "barrier_eV": {"r²SCAN": 2.13, "HSE06": 2.17, "PBEsol": 2.01}, "migration_dipole_eV": {"r²SCAN": [-1.4, 0.3, -1.9, -1.8, 3.5, 2.6], "HSE06": [-2.3, 0.8, -2.3, -1.8, 3.4, 2.5], "PBEsol": [-1.3, 0.2, -1.7, -1.8, 2.9, 2.6]}, "migration_volume_Å3": {"r²SCAN": -0.8, "HSE06": -1.2, "PBEsol": -0.8}, "slopes_of_the_barrier": {"meV_per_%_of_biaxial_strain": {"(0 0 1)": {"r²SCAN": -6, "HSE06": -4, "PBEsol": -4}}, "meV_per_%_of_strain_under_uniaxial_stress": {"[1 0 0]": {"r²SCAN": -4, "HSE06": 6, "PBEsol": -2}}}, "classical_rates_with_an_assumed_prefactor_of_1e13_per_s": {"at_400_°C": {"log10_of_hops_per_s": {"r²SCAN": -2.9, "HSE06": -3.3, "PBEsol": -2.0}, "factor_at_1_GPa_of_pressure": {"r²SCAN": 1.1, "HSE06": 1.1, "PBEsol": 1.1}, "range_of_the_methods_in_decades": 1.2}, "at_1000_°C": {"log10_of_hops_per_s": {"r²SCAN": 4.6, "HSE06": 4.4, "PBEsol": 5.1}, "factor_at_1_GPa_of_pressure": {"r²SCAN": 1.0, "HSE06": 1.1, "PBEsol": 1.0}, "range_of_the_methods_in_decades": 0.7}}}, "agreement_of_the_methods": "Each of the defect's volumes and slopes has 3 methods. Of the 5 that aren't close to zero, they agree on every sign, and their range is a median 29% of the largest size.", "series_in_r²SCAN": {"hydrostatic_pressure": {"volume_change_%": [-1.5, 0.0, 1.5], "pressure_GPa": [2.8, 0.0, -2.63], "lowest_form": {"mean_distance_from_B_to_its_3_nearest_O_Å": [1.392, 1.393, 1.394], "mean_distance_from_an_empty_site_of_Ga_to_its_neighbours_Å": [2.219, 2.244, 2.269]}, "saddle": {"mean_distance_from_B_to_its_3_nearest_O_Å": [1.394, 1.394, 1.395], "mean_distance_from_an_empty_site_of_Ga_to_its_neighbours_less_any_that_has_left_its_site_Å": [1.914, 1.93, 1.947]}, "barrier_eV": [2.119, 2.13, 2.147]}, "biaxial_strain_on_(0 0 1)": {"strain_%": [-2.0, -1.0, 0.0, 1.0, 2.0], "stress_GPa": [-6.97, -3.54, 0.0, 3.55, 7.05], "volume_change_per_unit_strain": 1.37, "lowest_form": {"mean_distance_from_B_to_its_3_nearest_O_Å": [1.388, 1.391, 1.393, 1.395, 1.397], "mean_distance_from_an_empty_site_of_Ga_to_its_neighbours_Å": [2.194, 2.218, 2.244, 2.271, 2.299]}, "saddle": {"mean_distance_from_B_to_its_3_nearest_O_Å": [1.393, 1.394, 1.394, 1.395, 1.393], "mean_distance_from_an_empty_site_of_Ga_to_its_neighbours_less_any_that_has_left_its_site_Å": [1.901, 1.915, 1.93, 1.946, 1.971]}, "barrier_eV": [2.158, 2.137, 2.13, 2.118, 2.066]}, "uniaxial_stress_along_[1 0 0]": {"strain_%": [-1.0, 0.0, 1.0], "stress_GPa": [-1.54, 0.0, 1.56], "volume_change_per_unit_strain": 0.38, "lowest_form": {"mean_distance_from_B_to_its_3_nearest_O_Å": [1.394, 1.393, 1.393], "mean_distance_from_an_empty_site_of_Ga_to_its_neighbours_Å": [2.24, 2.244, 2.249]}, "saddle": {"mean_distance_from_B_to_its_3_nearest_O_Å": [1.395, 1.394, 1.394], "mean_distance_from_an_empty_site_of_Ga_to_its_neighbours_less_any_that_has_left_its_site_Å": [1.927, 1.93, 1.934]}, "barrier_eV": [2.137, 2.13, 2.127]}}, "run_times": ["r²SCAN relaxation and search for lower states of the perfect supercell, in the DFT code (170 atoms): 139 s on 8 vCPUs (AMD EPYC).", "r²SCAN relaxation and search for lower states, in the DFT code (169 atoms): 263 s on 8 vCPUs (AMD EPYC).", "r²SCAN relaxations and searches for lower states under strain of the perfect supercell, in the DFT code, 3 runs (170 atoms): 254 to 506 s each on 8 vCPUs (AMD EPYC).", "r²SCAN relaxations and searches for lower states under strain, in the DFT code (169 atoms): 897 s on 8 vCPUs (AMD EPYC).", "r²SCAN saddle search and search for lower states, in the DFT code (169 atoms): 654 s on 8 vCPUs (AMD EPYC).", "r²SCAN saddle searches and searches for lower states under strain, in the DFT code (169 atoms): 2,215 s on 8 vCPUs (AMD EPYC).", "HSE06 relaxation and search for lower states of the perfect supercell, in the DFT code (170 atoms): 29 s on one H200.", "HSE06 relaxation and search for lower states, in the DFT code (169 atoms): 30 s on one H200.", "HSE06 saddle search and search for lower states, in the DFT code (169 atoms): 39 s on one H200.", "PBEsol relaxation and search for lower states of the perfect supercell, in the DFT code (170 atoms): 99 s on 8 vCPUs (AMD EPYC).", "PBEsol relaxation and search for lower states, in the DFT code (169 atoms): 90 s on 8 vCPUs (AMD EPYC).", "PBEsol saddle search and search for lower states, in the DFT code (169 atoms): 101 s on 8 vCPUs (AMD EPYC)."]}